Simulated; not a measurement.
{"material": "α-In₂Se₃ (fourfold side down) on α-In₂Se₃ (fourfold side up), antiparallel, in a vertical field", "series": ["α-In₂Se₃ (fourfold side down) on α-In₂Se₃ (fourfold side up), antiparallel: the vertical field changes"], "method": "Plane-wave PAW DFT in VASP, for free-standing layers, in r²SCAN+rVV10, rev-vdW-DF2 and LDA at 380 eV and 9×9 k-points. Each method's structures were relaxed with no field or carriers, and their atoms are held, so only the electrons respond. A uniform field is applied across the layers, with a dipole correction. The stated field is the one in the vacuum, which is D/ε₀, and is positive upward. HSE06 gives single points on the r²SCAN+rVV10 structures, at 350 eV and 6×6 k-points. Levels are generalised Kohn–Sham ones, on the mesh and the lines of symmetry, or for HSE06 on its mesh and at the main method's edges and valleys. There is no spin or spin–orbit coupling. Each layer's type of structure is assumed, and it may never have been made in that form. The FFT grids are set by hand, so that compared runs share them, and VASP warns wherever one is under its accurate size.", "definitions": "A stacking's letters are its planes' sites from the bottom, with capitals for the anions and a space between layers. Two layers are parallel if the sites run the same way from the first plane of each to its second. In the eclipsed stacking the facing anions lie over each other, and the hollow ones are a third and two thirds of the cell's long diagonal from it. The bridge lies midway between the hollows. The second hollow is the first's mirror image, and so has these gaps and energies, and the opposite steps, at the opposite fields. The potential's step is the electrostatic potential in the vacuum above less that below, and so is positive where the dipole points up. Here the applied field's own drop is taken out, so the step has the layers' own dipole and the induced one. The screened thickness is the step's slope against the field, which for a uniform slab is its thickness times 1 − 1/ε. A gap is null where it wasn't calculated, or where the vacuum's own levels come near the conduction edge. Each list runs over the stated points.", "known_errors": ["The response to a field wasn't checked against measurements. With no field, r²SCAN+rVV10's steps are 10% off measured ones in bilayers and 20% in thicker stacks, for BN and dichalcogenides. It puts MoS₂'s above those of WS₂, MoSe₂ and WSe₂, where the one study of all four puts it lowest.", "With the atoms held, the lattice's own response is missing.", "Band edges and gaps weren't checked against measurements. These methods' gaps, HSE06's included, are usually under a free layer's quasiparticle gap."], "fields_V_per_nm": [-2, -1, -0.4, 0, 0.4, 1, 2], "first hollow (AcBbA BcCaB)": {"potential's_step_mV": {"r²SCAN+rVV10": [-3365.3, -1682.6, -673.3, -0.4, 672.5, 1680.8, 3364.5], "LDA": [-3426.6, -1719.7, -696.1, -13.6, 668.8, 1692.8, 3400.0], "HSE06": [-3338.4, null, null, 1.3, null, null, 3340.9]}, "screened_thickness_A": {"r²SCAN+rVV10": 16.82, "LDA": 17.07, "HSE06": 16.7}, "gap_eV": {"r²SCAN+rVV10": [0.735, 0.837, 0.895, 0.929, 0.895, 0.839, 0.742], "LDA": [0.349, 0.42, 0.462, 0.473, 0.448, 0.409, 0.342], "HSE06": [1.075, null, null, 1.283, null, null, 1.084]}}, "energies_meV_per_cell": {"the bridge over the first hollow (AcBbA BcCaB)": {"r²SCAN+rVV10": [19.87, 19.92, 19.93, 19.93, 19.92, 19.91, 19.86], "LDA": [21.61, 21.58, 21.54, 21.5, 21.45, 21.37, 21.19]}}, "r²SCAN+rVV10_structure_of_the_first_hollow": {"cell_A": [[3.4881, -2.0138, 0.0], [3.4881, 2.0138, 0.0], [0.0, 0.0, 31.0]], "fractional_positions": {"Se": "0.0000 0.0000 0.2317; 0.3333 0.3333 0.3285; 0.0000 0.0000 0.4495; 0.3333 0.3333 0.5505; 0.6667 0.6667 0.6715; 0.3333 0.3333 0.7683", "In": "0.6667 0.6667 0.2741; 0.3333 0.3333 0.4094; 0.6667 0.6667 0.5906; 0.0000 0.0000 0.7259"}}, "run_times": ["r²SCAN+rVV10 relaxation in VASP, 2 runs (5 atoms): 115 to 255 s each on 8 vCPUs (AMD EPYC, Intel Xeon).", "r²SCAN+rVV10 relaxation in VASP, 2 runs (10 atoms): 383 to 638 s each on 16 vCPUs (AMD EPYC, Intel Xeon).", "r²SCAN+rVV10 single point and bands in a field in VASP, 6 runs (10 atoms): 229 to 2,203 s each on 16 vCPUs (AMD EPYC, Intel Xeon).", "r²SCAN+rVV10 single point and bands in VASP (10 atoms): 484 s on 16 vCPUs (AMD EPYC).", "r²SCAN+rVV10 single point and bands in a field in VASP, 6 runs (10 atoms): 310 to 620 s each on 32 vCPUs (AMD EPYC, Intel Xeon).", "r²SCAN+rVV10 single point and bands in VASP (10 atoms): 286 s on 32 vCPUs (AMD EPYC).", "rev-vdW-DF2 relaxation in VASP, 2 runs (5 to 10 atoms): 220 to 277 s each on 8 vCPUs (AMD EPYC, Intel Xeon).", "rev-vdW-DF2 relaxation in VASP (10 atoms): 520 s on 16 vCPUs (AMD EPYC).", "rev-vdW-DF2 single point and bands in a field in VASP, 12 runs (10 atoms): 157 to 481 s each on 16 vCPUs (AMD EPYC, Intel Xeon).", "rev-vdW-DF2 single point and bands in VASP, 2 runs (10 atoms): 150 to 208 s each on 16 vCPUs (AMD EPYC, Intel Xeon).", "LDA relaxation in VASP, 2 runs (5 to 10 atoms): 68 to 188 s each on 8 vCPUs (AMD EPYC).", "LDA relaxation in VASP (10 atoms): 256 s on 16 vCPUs (AMD EPYC).", "LDA single point and bands in a field in VASP, 12 runs (10 atoms): 110 to 422 s each on 16 vCPUs (AMD EPYC, Intel Xeon).", "LDA single point and bands in VASP, 2 runs (10 atoms): 91 to 171 s each on 16 vCPUs (AMD EPYC, Intel Xeon).", "HSE06-D3(BJ) single point in VASP, 3 runs (10 atoms): 868 to 1,464 s each on 32 vCPUs (AMD EPYC)."]}